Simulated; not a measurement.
{"formula": "MgWO4", "space_group": "P2/c", "property": "point defect", "of": {"defect": "Fe on Mg's site"}, "method": {"name": "HSE06 supercell at one k-point, with the atoms held where r²SCAN left them after a search in PBEsol, and corrected for its size", "program": "VASP 6.6.1, with our DFT code for the band gap and the permittivities, and pydefect 0.10.1 for the correction", "known_error": "Twelve levels of V to Ni in five semiconductors, none an oxide or halide, lay 0.2 eV too near the valence band on average and up to 0.75."}, "notes": ["Charges from +4 to −2 were calculated, in a supercell of 96 atoms whose images lie 11.0 Å apart. There, at one mean-value k-point, away from Γ, VASP relaxed 34 defect structures with PBEsol, and then, with r²SCAN, the best at each charge that the defect held. A relaxation stops, often at its first step in the second functional, once it is predicted to gain under 4 meV more in the first or 8 meV in the second, and that gain is counted. One that runs out of steps may have up to 50 meV left. The size correction (after Kumagai and Oba) uses a static permittivity of 10.9 to 18.2 by axis.", "An electron that might trap itself beside it wasn't sought.", "The remaining notes are on the crystal's structure and ground state.", "In a wide-gap oxide of Ti, V, Nb, Ta, Mo or W, the gap in r²SCAN is typically 0 to 15% below the measured edge of absorption, by our tests."], "caution": "Some of these results are doubtful; see the notes after them.", "structure": {"cell": {"a": 4.685, "b": 5.687, "c": 4.923, "beta": 90.5}, "sites": [["Mg", "2e", 0, 0.1713, 0.25], ["W", "2f", 0.5, 0.6827, 0.25], ["O", "4g", 0.243, 0.1229, 0.5995], ["O", "4g", 0.284, 0.3926, 0.0633]], "relaxed_in": "r²SCAN", "starting_structure": "a measured one from the Crystallography Open Database"}, "values": {"stable_charges": null, "transition_levels": null}, "ground_state": {"method": "r²SCAN", "program": "our DFT code", "energy_above_hull_meV_per_atom": 0, "magnetic_order": "none"}, "notes_on_the_results": {"notes": ["VASP then ran HSE06 on six of the defect's structures and on the perfect cell, with the atoms held. Those are the states that were stable in r²SCAN or might become so, and the hybrid hasn't tested any other charge. The valence-band top is the perfect cell's highest level, moved by r²SCAN's step from its k-point to the true top, and the gap of 4.8 eV is HSE06's by our DFT code. These values leave out spin–orbit coupling, which narrows the ground state's gap by 0.02 eV.", "Its levels in HSE06 aren't settled, since not every run finished soundly.", "Counting from the valence-band top, the study from r²SCAN's energies, in the same gap, has (+3/+2) at 0.73 eV; (+2/+1) at 0.75 eV; (+1/0) at 3.06 eV; (0/−1) at 4.54 eV. Not all of that study's levels are settled.", "These further numbers aren't settled. By HSE06's own states, at +3, +2, +1 and −2, (+1/−2) lies 0.73 eV below the conduction-band bottom. The energy of so spread an electron depends on the cell. At its one k-point, the perfect crystal's lowest empty level lies 0.00 eV above the conduction-band bottom, and the electron gains up to 0.12 eV by exchange with itself.", "The remaining notes are on the crystal's structure and ground state.", "Only estimates put some other structures of this formula higher, so one may still be lower. They rest partly on a stored DFT result in our DFT code's r²SCAN, and partly on a structure that a learned potential relaxed, and DFT didn't."]}, "run_times": {"this_property": ["Our DFT code, r²SCAN single point (12 atoms, 72 k-points): 5 s on 4 vCPUs (AMD EPYC).", "Our DFT code, HSE06 single point with band energies (12 atoms, 48 k-points, bands at 4 k-points): 36 s on 16 vCPUs (AMD EPYC).", "Our DFT code, r²SCAN single point with band energies (12 atoms, 160 k-points, bands at 4 k-points): 8 s on 4 vCPUs (AMD EPYC).", "Our DFT code, r²SCAN DFPT Γ-point phonons, permittivity and Born charges with their ground state (12 atoms, 72 k-points, further k-points of its own for the field's response): 18 s on 16 vCPUs (AMD EPYC).", "pydefect, finite-size charge corrections, 41 runs: 2 to 3 s each on 4 vCPUs (AMD EPYC), summing to 1.8 min.", "Its runs, timed or not, include those on the perfect crystal, and the semilocal search for the defect's structures."]}}